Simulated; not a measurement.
{"material": "Cr(110) on ReO₃(110) (rhenium trioxide structure)", "family": "metal films on ceramics with which they would react", "design": {"metal": "Cr(110)", "substrate": "ReO3(110)"}, "interface": "Cr(110) on ReO₃(110) (rhenium trioxide structure)", "metal_structure": "bcc", "model": "A clean film on a clean face, at 0 K. It is strained to a common cell with at least six of its atoms to a layer, and never to a smaller one or a multiple of that, even where the two lattices match, so it usually meets the face at many different sites. The work of adhesion is the work to part them, or twice the metal's surface energy if that is less. The contact angle follows from it by the Young–Dupré equation.", "method": "r²SCAN+rVV10 with PAW at 450 eV, in our DFT code. The learned potential PET-MAD searched for the face's reconstruction and the film's placing, and DFT relaxed the lowest that it found, with the ceramic's lower half held and the film's outer layers rigid. There is no dipole correction. The ceramic's surface energy is that of the lowest reconstruction that PET-MAD found in short searches of the face's smallest cell and of larger ones, by r²SCAN+rVV10 in our DFT code, with its own PAW datasets and a smooth cutoff centred on 540 eV. It was relaxed on the slab's top, and the underside's share was taken off, so that the value is for a slab with it on both faces. A longer search might lower it. Each material's crystal, the ceramic's surface energy, the metal's and an insulator's band edges were calculated once beforehand, and aren't among this design's timed runs. The crystals and edges are from our DFT code, and a surface energy whose method isn't given above is from our DFT code.", "check_against_measurements": {"summary": "This method failed its check. On 45 pairs that would react, changes in the work of adhesion were 1.3 J/m² from those of liquid drops, mostly read at second hand, where 0.45 was allowed and predicting none gives 0.94. Under half of the large changes had the right sign. The drops' works were divided by 0.78, for temperature. A real drop lies on the products of its reaction, while this film lies on the unreacted crystal. The angle was not scored, and the height and any barrier are unchecked.", "properties": {}}, "known_limit": "There is no Hubbard U, and no spin unless the metal is a magnet, so the oxide's metal ions at the cut face may be poorly described.", "warnings": ["This face is polar, so half of its outermost plane was moved to the slab's other side. A real one may be compensated otherwise.", "This method makes chromium far too magnetic, with 2.4 to 2.8 μB inside test films and a lattice constant of 2.945 Å in our DFT code, and 2.7 μB and 2.950 Å for the crystal in VASP, against a measured 0.62 μB and 2.884 Å (as quoted by Harris-Lee et al. 2021, arXiv:2103.02532). Held nonmagnetic, in cells of other strains, its surface energy was a quarter higher, and its work to part about 0.1 J/m² higher on three oxides and 1.0 higher on one nitride. So its values needn't be real chromium's.", "The pair was screened for reactions by a potential with no spin, which can miss this metal's."], "caution": "Some of these results are doubtful; see the notes after them.", "work_of_adhesion_J_per_m2": null, "work_to_part_J_per_m2": null, "work_to_part_before_sides_relax_J_per_m2": null, "work_to_part_by_PET_MAD_J_per_m2": null, "given_back_as_sides_relax_J_per_m2": null, "contact_angle_degrees": null, "metal_surface_energy_J_per_m2": 3.13, "ceramic_surface_energy_mean_of_both_faces_J_per_m2": 0.85, "first_layer_above_highest_ceramic_atom_angstrom": 0.91, "first_layer_to_nearest_ceramic_atom": {"Cr–O": {"least_angstrom": 1.88, "mean_angstrom": 2.0, "film_atoms": 6, "film_atoms_near_the_least": 6, "near_means_within_angstrom": 0.35}, "Cr–Re": {"least_angstrom": 2.5, "mean_angstrom": 3.02, "film_atoms": 6, "film_atoms_near_the_least": 2, "near_means_within_angstrom": 0.35}}, "in_the_top_angstrom_of_a_cell_of_the_bare_face": "1 O, for the reconstruction under the film", "area_angstrom2": 39.6, "film_principal_strains": [0.037, 0.037], "angle_as_laid_between_film_shortest_in_plane_bond_and_face_shortest_repeat_degrees": 19.5, "k_mesh": [5, 4, 1], "crystals": ["ReO₃ is indexed in Pm-3m, with a = 3.740 Å, as DFT relaxed it. It started from the Crystallography Open Database's entry 1010031, which PET-MAD relaxed first."], "structure_relaxed_by_PET_MAD": {"cell_angstrom": [[-5.29, 0.0, 0.0], [0.0, -7.481, 0.0], [0.0, 0.0, 28.531]], "elements": ["O", "O", "Re", "Re", "O", "O", "O", "O", "O", "O", "Re", "Re", "O", "O", "O", "O", "O", "O", "Re", "Re", "O", "O", "O", "O", "O", "O", "Re", "Re", "O", "O", "O", "O", "Cr", "Cr", "Cr", "Cr", "Cr", "Cr", "Cr", "Cr", "Cr", "Cr", "Cr", "Cr", "Cr", "Cr", "Cr", "Cr", "Cr", "Cr", "Cr", "Cr", "Cr", "Cr", "Cr", "Cr"], "positions_angstrom": [[-0.023, -3.739, 5.5], [-0.023, -7.48, 5.5], [-5.28, -3.743, 7.196], [-5.28, -0.003, 7.196], [-5.279, -1.871, 7.261], [-5.279, -5.611, 7.261], [-3.839, -3.74, 8.269], [-3.839, -7.48, 8.269], [-1.383, -3.74, 8.324], [-1.383, -7.48, 8.324], [-2.642, -3.74, 9.772], [-2.642, -7.48, 9.772], [-2.646, -1.87, 9.753], [-2.646, -5.61, 9.753], [-1.322, -3.74, 11.059], [-1.322, 0.0, 11.059], [-3.967, -3.74, 11.059], [-3.967, 0.0, 11.059], [0.033, -3.759, 12.385], [0.01, 0.014, 12.411], [-5.359, -1.875, 12.486], [-5.245, -5.614, 12.337], [-3.86, -3.741, 13.647], [-3.837, -7.459, 13.593], [-1.17, -3.959, 13.854], [-1.196, -7.313, 13.893], [-2.572, -3.755, 14.976], [-2.657, -7.526, 15.02], [-2.338, -1.899, 15.113], [-3.012, -5.625, 15.486], [-4.114, -3.459, 16.321], [-4.543, -0.298, 16.075], [-5.459, -4.351, 17.275], [-6.996, -1.874, 17.089], [-8.715, -6.849, 17.284], [-7.882, -4.586, 17.226], [-4.834, -1.837, 17.162], [-6.11, -7.001, 17.201], [-7.047, -5.725, 19.119], [-8.856, -3.171, 19.109], [-5.37, -8.146, 19.072], [-6.245, -3.209, 19.064], [-7.962, -8.154, 19.051], [-4.498, -5.598, 19.076], [-5.34, -4.422, 20.949], [-7.103, -1.929, 20.949], [-8.866, -6.916, 20.949], [-7.985, -4.422, 20.949], [-4.458, -1.929, 20.949], [-6.222, -6.916, 20.949], [-7.103, -5.669, 23.031], [-8.866, -3.175, 23.031], [-5.34, -8.163, 23.031], [-6.222, -3.175, 23.031], [-7.985, -8.162, 23.031], [-4.458, -5.669, 23.031]]}, "structure_relaxed_by_DFT": {"cell_angstrom": [[-5.29, 0.0, 0.0], [0.0, -7.481, 0.0], [0.0, 0.0, 28.531]], "elements": ["O", "O", "Re", "Re", "O", "O", "O", "O", "O", "O", "Re", "Re", "O", "O", "O", "O", "O", "O", "Re", "Re", "O", "O", "O", "O", "O", "O", "Re", "Re", "O", "O", "O", "O", "Cr", "Cr", "Cr", "Cr", "Cr", "Cr", "Cr", "Cr", "Cr", "Cr", "Cr", "Cr", "Cr", "Cr", "Cr", "Cr", "Cr", "Cr", "Cr", "Cr", "Cr", "Cr", "Cr", "Cr"], "positions_angstrom": [[-0.023, -3.739, 5.5], [-0.023, -7.48, 5.5], [-5.28, -3.743, 7.196], [-5.28, -0.003, 7.196], [-5.279, -1.871, 7.261], [-5.279, -5.611, 7.261], [-3.839, -3.74, 8.269], [-3.839, -7.48, 8.269], [-1.383, -3.74, 8.324], [-1.383, -7.48, 8.324], [-2.642, -3.74, 9.772], [-2.642, -7.48, 9.772], [-2.646, -1.87, 9.753], [-2.646, -5.61, 9.753], [-1.322, -3.74, 11.059], [-1.322, 0.0, 11.059], [-3.967, -3.74, 11.059], [-3.967, 0.0, 11.059], [0.026, -3.748, 12.364], [-0.006, 0.002, 12.426], [-5.362, -1.87, 12.429], [-5.228, -5.61, 12.378], [-3.892, -3.657, 13.657], [-3.85, -7.534, 13.602], [-1.198, -3.867, 13.805], [-1.214, -7.346, 13.882], [-2.574, -3.71, 14.929], [-2.68, -7.476, 15.034], [-2.368, -1.867, 15.161], [-2.864, -5.578, 15.219], [-4.045, -3.592, 16.379], [-4.454, -0.344, 16.135], [-5.388, -4.563, 17.337], [-7.114, -2.035, 17.163], [-8.696, -7.124, 17.526], [-7.915, -4.805, 17.18], [-4.685, -1.959, 17.246], [-6.071, -7.096, 17.304], [-7.048, -5.836, 19.4], [-8.844, -3.348, 19.378], [-5.327, -8.336, 19.418], [-6.229, -3.363, 19.346], [-7.934, -8.344, 19.4], [-4.415, -5.83, 19.392], [-5.307, -4.59, 21.449], [-7.07, -2.096, 21.449], [-8.833, -7.084, 21.449], [-7.951, -4.59, 21.449], [-4.425, -2.096, 21.449], [-6.188, -7.084, 21.449], [-7.07, -5.837, 23.532], [-8.833, -3.343, 23.532], [-5.307, -8.33, 23.532], [-6.188, -3.343, 23.532], [-7.951, -8.33, 23.532], [-4.425, -5.837, 23.532]]}, "notes_on_the_results": {"warnings": ["The film wasn't laid on the reconstruction whose surface energy is given, but on a costlier one. On the lower one its height, its structure and any barrier could differ a good deal.", "By PET-MAD's energies of known phases, these two would react, by 0.27 eV an atom. This is their contact before any new phase has grown."], "why_null": "Values of work_of_adhesion_J_per_m2, work_to_part_J_per_m2, work_to_part_before_sides_relax_J_per_m2, work_to_part_by_PET_MAD_J_per_m2, given_back_as_sides_relax_J_per_m2 and contact_angle_degrees that aren't known to be sound are left out."}, "run_times": ["search of a film's placings with PET-MAD (56 atoms): 83 s on 16 vCPUs (AMD EPYC).", "r²SCAN+rVV10 relaxation of a slab in our DFT code, 8 runs (24 to 56 atoms): 35 to 1,563 s each on 16 vCPUs (Intel Xeon)."]}